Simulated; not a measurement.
{"formula": "Mo6Fe7", "space_group": "R-3m", "property": "plasma frequency and Fermi velocity", "method": {"name": "r²SCAN", "program": "The DFT code and BoltzTraP2 26.3.1", "known_error": "In our tests on 28 metals, its plasma frequencies missed the measured ones by 13% in the median and were mostly too high, most of all in the magnets Fe and FeSn, at 1.7 and 2.6 times the measured."}, "notes": ["BoltzTraP2 interpolated the bands from 4743 irreducible k-points. The sums over the Fermi surface are at 300 K, without spin–orbit coupling. The plasma frequency is Drude's, unscreened. All electrons are taken to have one mean free path λ, which isn't calculated. Correlations that make electrons heavier are left out.", "These are the figures of the magnetic order that is given, and can change much with that order.", "The remaining notes are on the crystal's structure and ground state.", "r²SCAN puts the magnetic metals Cr, Fe and Co too low in energy beside many of their compounds, so one that has been made can seem unstable, most of all where that element is among its competing phases.", "r²SCAN can give a metal moments that are too large, or that the real one lacks, and can choose the wrong order."], "structure": {"cell": {"a": 4.793, "c": 26.052}, "sites": [["Mo", "6c", 0, 0, 0.1682], ["Mo", "6c", 0, 0, 0.3499], ["Mo", "6c", 0, 0, 0.4537], ["Fe", "3a", 0, 0, 0], ["Fe", "18h", 0.1656, 0.8344, 0.7429]], "relaxed_in": "r²SCAN", "starting_structure": "a calculated one from the Materials Project"}, "values": {"plasma_frequency_eV": 2.03, "rms_fermi_velocity_1e5_m_per_s": 1.45, "resistivity_times_mean_free_path_1e-16_ohm_m2": 19.2, "lowest_plasma_frequency_eV": 1.77, "highest_plasma_frequency_eV": 2.15, "resistivity_times_mean_free_path_along_best_axis_1e-16_ohm_m2": 17.3, "resistivity_times_mean_free_path_along_worst_axis_1e-16_ohm_m2": 25.0}, "ground_state": {"method": "r²SCAN", "program": "dft", "energy_above_hull_meV_per_atom": 129, "magnetic_order": "antiferromagnetic"}, "notes_on_the_results": {"notes": ["The plasma frequency is 2.15 eV in the ab plane and 1.77 along c, with a root mean square of 2.03. On their own k-mesh, these sums have 1.00 states per eV and atom at the Fermi level.", "The resistivity times λ is 17.3 × 10⁻¹⁶ Ω m² in the ab plane and 25.0 along c, with a harmonic mean of 19.2."]}, "run_times": {"this_property": ["r²SCAN single point with band energies, 42 runs (26 atoms, 289 k-points, spin-polarised): from 24 s (bands at 30 k-points) to 2.4 min (bands at 160 k-points) on 16 vCPUs, summing to 61 min.", "BoltzTraP2, band interpolation and Boltzmann transport, 5 runs (26 atoms): from 8 s (32 bands, 30 irreducible k-points) to 32 s (34 bands, 1,456 irreducible k-points) on 4 vCPUs (AMD EPYC), summing to 70 s.", "BoltzTraP2, band interpolation and Boltzmann transport (26 atoms, 34 bands, 4,743 irreducible k-points): 1.9 min on 32 vCPUs (AMD EPYC).", "Together these used 17 vCPU-hours."]}}